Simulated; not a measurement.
{"fragment": "Al(N(CH3)2)2(CH3O)", "formula": "AlC5H15N2O", "face": "Al₃Ta(110)", "about": "Part of a network of reactions for the thermal atomic layer deposition of Al3Ta on itself. The slab was cut from the crystal at rev-vdW-DF2's lattice (a = 3.846, c = 8.550 Å), and is 8.1 Å thick, with its lowest 57% of atoms held and Al outermost. In rev-vdW-DF2 it had the lowest surface energy of 23 endings of 9 low-index faces that aren't polar, each in its smallest cell, at chemical potentials midway between those of the film's equilibria with its two neighbouring solids. In rev-vdW-DF2's tests of this slab with Cl, CO and an adatom, a finer k-mesh than the energies' moved an energy of adsorption by up to 0.01 eV (0.7%), a wider cell (where the site was the same) by 0.01 eV (0.6%), and more held layers by 0.04 eV (2.3%), where the percentages are of those energies' mean size.", "method": "Plane-wave PAW DFT. rev-vdW-DF2 made the structures and vibrations, from starts that learned potentials proposed, and r²SCAN+rVV10, optB88-vdW and RPBE are single points on those structures. optB88-vdW is close kin to rev-vdW-DF2, so their agreement shows little, and RPBE has no dispersion, so it binds large fragments too weakly. A star marks what is adsorbed. Each fragment is alone in its cell on a clean face, where a film that grows is crowded and rough. Energies are electronic, with no zero-point energy unless they say so. The slab is Al66Ta18, with its lowest 48 atoms held, in a cell of 1.40 nm² by 25 Å, with a dipole correction. Its k-mesh is 2×2 shifted for structures and 3×3 for energies, which are extrapolated from a Gaussian smearing of 0.2 eV. Each energy had a search for lower electronic states. rev-vdW-DF2's also tested for a magnet, and the other methods have spin only where it found one. Free molecules and solids were relaxed in rev-vdW-DF2 too, in cells and meshes of their own, and each method has one cutoff for them and the slab. Atoms count as bonded within 1.22 times the sum of their covalent radii plus 0.1 Å, and hollows of different stacking aren't told apart. Wavenumbers are with the slab held still, so by the reduced mass the stretch of a bond to one of its atoms is too low, by up to about half where that atom is much the lighter.", "search": "The learned potential PET-MAD relaxed 112 starts, which were made by docking it at random sites. It then tried 96 changes to the lowest. Another learned potential relaxed 144 more starts. DFT relaxed 4 of the proposed structures.", "known_errors": ["Against 9 binding energies of H, O and small molecules on Ru, Rh and Ir, derived from measurements, the mean absolute error was 0.33 eV (29% of the mean size) in rev-vdW-DF2, 0.49 (43%) in r²SCAN+rVV10, 0.33 (29%) in optB88-vdW and 0.29 (25%) in RPBE. In rev-vdW-DF2, all of them were too strong. RPBE's error is mostly that of NH₃ and two alkanes, which it binds too weakly or not at all. In rev-vdW-DF2, 7 differences between them of over 0.2 eV (0.61 on average) were 25% off, and 100% had the right sign. So rev-vdW-DF2 missed our pass mark (0.2 eV and 25%, with differences under 50% off and 85% right in sign). Trends between faces are barely tested. No measured case had a halogen, a precursor or a large ligand, or was on Mo or a compound.", "In all 26 whole reactions that were checked against tabulated enthalpies (of metal halides, carbonyls and RuO₄), all four methods put the way from the gaseous precursor to the film too far uphill, by a mean 1.6 to 1.9 eV a molecule (47% to 57% of the mean size). Their spread doesn't show this error, and how it's shared among the steps is unknown.", "A random 75 early fragments were searched again, about three times as hard and from another seed. In rev-vdW-DF2 that found a state over 0.1 eV lower (3% of a mean formation energy) in 6 of them, by at most 0.8 eV. The larger ones among them had had about 50 to 65 starts on PET-MAD, where later ones have 112."], "first_starts_that_became_something_else_on_PET-MAD": {"Al(N(CH3)2)2* + CH3O*": 2}, "adsorption_energy_eV": {"reaction": "Al(N(CH3)2)2(CH3O)(g) → Al(N(CH3)2)2(CH3O)*", "rev-vdW-DF2": -3.42, "r²SCAN+rVV10": -3.67, "optB88-vdW": -3.44, "RPBE": -1.71, "range": "1.96 eV, 64% of their mean size (0.25 eV without RPBE)", "signs": "agree"}, "formation_energy_eV": {"reaction": "Al(solid) + 5 CH4(g) + 2 NH3(g) + H2O(g) → Al(N(CH3)2)2(CH3O)* + 6.5 H2(g)", "rev-vdW-DF2": 0.33, "r²SCAN+rVV10": 0.68, "optB88-vdW": -0.05, "RPBE": 3.27, "range": "3.32 eV, 307% of their mean size (0.73 eV without RPBE)", "signs": "differ"}, "desorption": {"about": "Whole, by detailed balance with an ideal gas, assuming that every collision sticks with no barrier, on 15 sites a nm². It may react sooner. The adsorbate's atoms vibrate harmonically on a rigid slab, with imaginary modes and those under 50 cm⁻¹ raised to that, which understates the entropy of what is loosely bound.", "°C": [200, 300, 400], "rev-vdW-DF2_zero_point_change_on_adsorbing_eV": 0.06, "free_energy_of_adsorption_at_10_Pa_eV": {"rev-vdW-DF2": [-1.69, -1.34, -0.99], "r²SCAN+rVV10": [-1.94, -1.59, -1.25], "optB88-vdW": [-1.71, -1.36, -1.01], "RPBE": [0.02, 0.37, 0.72]}, "log10_rate_constant_per_s": {"rev-vdW-DF2": [-14.2, -8.0, -3.7], "r²SCAN+rVV10": [-16.9, -10.2, -5.6], "optB88-vdW": [-14.4, -8.2, -3.8], "RPBE": [4.0, 7.0, 9.1], "range": [20.9, 17.2, 14.7], "range_without_RPBE": [2.7, 2.2, 1.9]}}, "in_rev-vdW-DF2": {"bonded": "Al to 3 Al and 1 Ta; N to 1 Al (×2); O to 1 Al", "bonds_to_the_slab_Å": {"Al1–Al(s)": [2.71, 2.79, 2.85], "Al1–Ta(s)": [2.72], "N6–Al(s)": [2.12], "N15–Al(s)": [2.12], "O24–Al(s)": [1.9]}, "own_bonds_Å": {"Al1–N6": 1.98, "C2–N6": 1.47, "N6–C7": 1.48, "Al1–N15": 1.97, "C11–N15": 1.48, "N15–C16": 1.48, "Al1–O24": 1.86, "C20–O24": 1.43}, "bader_charge_e": "not given, as its basins were doubtful", "work_function_eV": {"clean": 4.01, "with_it": 3.03}, "d_band_centre_of_the_bonded_atoms_when_clean_eV": 0.47, "largest_move_of_a_slab_atom_Å": 0.2, "wavenumbers_cm-1": "79 89 94 115 138 147 149 168 180 183 195 205 225 249 253 271 280 287 301 351 358 377 399 447 472 496 526 883 893 1019 1021 1022 1074 1076 1094 1100 1133 1134 1136 1152 1201 1202 1381 1383 1407 1409 1410 1415 1423 1427 1434 1438 1440 1443 1453 1454 1455 2868 2878 2886 2888 2910 2916 2934 2936 2938 2948 2954 2974 3000 3002 3026", "poses_and_their_eV_above_it_on_the_structures_mesh": [["Al to 3 Al and 1 Ta; N to 1 Al (×2); O to 1 Al", 0.0], ["Al to 3 Al and 1 Ta; N to 1 Al (×2)", 0.31], ["Al to 3 Al and 1 Ta; N to 1 Al (×2); O to 1 Al", 0.31]], "structure_Å": "Al1 0.00 0.00 1.44; C2 2.68 -0.32 2.59; H3 3.58 -0.96 2.64; H4 2.51 0.09 3.60; H5 2.90 0.51 1.90; N6 1.50 -1.09 2.13; C7 1.28 -2.20 3.08; H8 1.04 -1.83 4.10; H9 0.48 -2.85 2.74; H10 2.20 -2.81 3.16; C11 0.10 2.54 2.94; H12 -0.34 3.55 3.04; H13 1.07 2.65 2.43; H14 0.29 2.15 3.96; N15 -0.80 1.64 2.18; C16 -2.06 1.50 2.94; H17 -2.76 0.85 2.39; H18 -2.55 2.48 3.07; H19 -1.88 1.07 3.94; C20 -1.97 -1.83 2.94; H21 -3.02 -1.50 2.90; H22 -1.52 -1.48 3.88; H23 -1.96 -2.94 2.92; O24 -1.25 -1.32 1.82; Ta(s) 0.25 0.20 -1.26; Al(s) 1.67 -1.83 0.16; Al(s) -1.11 2.31 0.19; Al(s) -1.22 -1.96 0.03"}, "run_times": ["a search for a fragment's poses with the learned potential PET-MAD (108 atoms): 1,031 s on 16 vCPUs (Intel Xeon).", "relaxations with a learned potential, and not DFT (108 atoms): 23 s on one shared H100.", "rev-vdW-DF2 relaxation of a slab, 5 runs (84 to 108 atoms): 35 to 266 s each on 16 vCPUs (AMD EPYC, Intel Xeon).", "rev-vdW-DF2 single point on a slab, with a search for lower electronic states, 3 runs (84 to 108 atoms): 18 to 288 s each on 16 vCPUs (AMD EPYC).", "r²SCAN+rVV10 single point on a slab, with a search for lower electronic states, 2 runs (84 to 108 atoms): 126 to 161 s each on 16 vCPUs (AMD EPYC).", "optB88-vdW single point on a slab, with a search for lower electronic states, 2 runs (84 to 108 atoms): 29 to 219 s each on 16 vCPUs (AMD EPYC, Intel Xeon).", "RPBE single point on a slab, with a search for lower electronic states, 2 runs (84 to 108 atoms): 28 to 171 s each on 16 vCPUs (AMD EPYC, Intel Xeon).", "rev-vdW-DF2 force constants of an adsorbate by finite differences in the DFT code, 4 runs (108 atoms): 544 to 2,281 s each on 16 vCPUs (AMD EPYC, Intel Xeon)."]}